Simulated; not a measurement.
{"formula": "Se2S", "space_group": "P1", "property": "Raman spectrum", "method": {"name": "harmonic modes at Γ, from force constants by displacements in r²SCAN+rVV10, and Born charges and Raman tensors by perturbation theory in r²SCAN, with Placzek's formula for a powder's areas at 532 nm and 300 K, off resonance", "program": "The DFT code, with our own scripts for the modes, their symmetries and their areas", "known_error": "In our tests on 40 insulators, half of 110 measured Raman lines were met within 1.4%, and nine in ten within 7%; the line of largest area was the one that is measured strongest in 8 of 10 crystals (whose spectra we took from memory), and no efficiency was set against a measured one."}, "notes": ["Strongest means of largest area. Widths aren't calculated, and a narrow line may stand taller.", "Only a few kinds of bond are examined in naming a mode's motion, so it may also stretch others.", "Polar modes are given at their transverse frequencies, with only the Raman area that is scattered within about 15 cm⁻¹ of those. Their longitudinal and oblique waves scatter at other frequencies, and are left out of the lines, the total and the shares.", "Stability away from Γ wasn't calculated.", "The remaining notes are on the crystal's structure and ground state.", "The gap in r²SCAN+rVV10 is typically 20 to 30% too narrow, by our tests."], "caution": "Some of these results are doubtful; see the notes after them.", "structure": {"cell": {"a": 5.68, "b": 5.726, "c": 5.584, "alpha": 81.74, "beta": 88.68, "gamma": 78.94}, "sites": [["Se", "1a", 0, 0, 0], ["Se", "1a", 0.0288, 0.5848, 0.1151], ["Se", "1a", 0.4522, 1.001, 0.5598], ["Se", "1a", 0.631, 0.5391, 0.1909], ["S", "1a", 0.0604, 0.0471, 0.6067], ["S", "1a", 0.5773, 0.6106, 0.5678]], "relaxed_in": "r²SCAN+rVV10", "starting_structure": "a calculated one from the Alexandria database"}, "values": {"lines_allowed_by_symmetry": 15, "strongest_line_cm-1": 255, "strongest_line_percent_of_area": 25, "strongest_line_efficiency_1e-9_per_cm_per_sr": 4800, "total_efficiency_1e-9_per_cm_per_sr": 19000, "lines": [{"frequency_cm-1": 41, "symmetry": "A", "area_percent_of_strongest": null, "kinetic_energy_and_motion": "Se 79%, S 21%"}, {"frequency_cm-1": 45, "symmetry": "A", "area_percent_of_strongest": null, "kinetic_energy_and_motion": "Se 86%"}, {"frequency_cm-1": 56, "symmetry": "A", "area_percent_of_strongest": 5, "kinetic_energy_and_motion": "Se 76%, S 24%"}, {"frequency_cm-1": 94, "symmetry": "A", "area_percent_of_strongest": 22, "kinetic_energy_and_motion": "Se 93%"}, {"frequency_cm-1": 102, "symmetry": "A", "area_percent_of_strongest": 58, "kinetic_energy_and_motion": "Se 79%, S 21%"}, {"frequency_cm-1": 117, "symmetry": "A", "area_percent_of_strongest": 27, "kinetic_energy_and_motion": "Se 76%, S 24%"}, {"frequency_cm-1": 131, "symmetry": "A", "area_percent_of_strongest": 5, "kinetic_energy_and_motion": "Se 52%, S 48%"}, {"frequency_cm-1": 152, "symmetry": "A", "area_percent_of_strongest": 2, "kinetic_energy_and_motion": "Se 75%, S 25%"}, {"frequency_cm-1": 196, "symmetry": "A", "area_percent_of_strongest": 4, "kinetic_energy_and_motion": "S 72%, Se 28%"}, {"frequency_cm-1": 228, "symmetry": "A", "area_percent_of_strongest": 72, "kinetic_energy_and_motion": "Se 97%; stretches Se–Se"}, {"frequency_cm-1": 255, "symmetry": "A", "area_percent_of_strongest": 100, "kinetic_energy_and_motion": "Se 98%; stretches Se–Se"}, {"frequency_cm-1": 314, "symmetry": "A", "area_percent_of_strongest": 18, "kinetic_energy_and_motion": "S 69%, Se 31%; stretches Se–S"}, {"frequency_cm-1": 351, "symmetry": "A", "area_percent_of_strongest": 57, "kinetic_energy_and_motion": "S 73%, Se 27%; stretches Se–S"}, {"frequency_cm-1": 356, "symmetry": "A", "area_percent_of_strongest": 3, "kinetic_energy_and_motion": "S 69%, Se 31%; stretches Se–S"}, {"frequency_cm-1": 377, "symmetry": "A", "area_percent_of_strongest": 26, "kinetic_energy_and_motion": "S 78%, Se 22%; stretches Se–S"}], "optical_modes_by_where_symmetry_allows_them": {"Raman and infrared": "15A"}, "mean_electronic_permittivity": 5.99}, "ground_state": {"method": "r²SCAN+rVV10", "program": "dft", "energy_above_hull_meV_per_atom": 59, "magnetic_order": "none"}, "notes_on_the_results": {"notes": ["Its lines under 50 cm⁻¹ aren't counted among the strongest, in the shares or in the efficiencies. They lie close to the laser's own line, and their areas go nearly as the inverse square of an unsure frequency. As calculated, and in percent of the strongest line above 50 cm⁻¹, those areas are 12 at 41 and 12 at 45 cm⁻¹.", "The line at 228 cm⁻¹ is 72% as strong as the strongest, so the calculation's error could make them change places.", "In the vibration at 255 cm⁻¹, with the largest move of an atom taken as 0.1 Å, the first-order changes of length include −0.01 to +0.04 Å for Se–S (2.20 to 2.21 Å long) and −0.15 to −0.14 Å for Se–Se (2.35 Å long).", "For the three strongest lines above 50 cm⁻¹, the sites with at least 15% of the kinetic energy are: Se2 (42%), Se1 (29%) and Se4 (28%) in the A line at 255 cm⁻¹; Se2 (49%), Se4 (24%) and Se1 (23%) in the A line at 228 cm⁻¹; Se4 (36%), Se2 (28%) and S1 (20%) in the A line at 102 cm⁻¹. An element's sites are numbered in the structure's order.", "With a least direct gap of only 1.49 eV in r²SCAN+rVV10, the Raman strengths are rough, and in our test a gap of 1.2 eV gave ZnO the wrong strongest line. They grow fast as a gap narrows, so any error in the gap shows in them, and a laser of 2.33 eV that is near the real gap, or above it, gives other strengths, by resonance.", "The remaining notes are on the crystal's structure and ground state.", "The crystal's relaxation moved far from the starting structure.", "Another structure of this formula, one built by analogy with a form of TeSe₂, in space group C2, lies 24 meV per atom below the crystal."]}, "run_times": {"this_property": ["r²SCAN+rVV10 finite-difference Γ-point phonons with their ground state (6 atoms, 144 k-points): 92 s on 16 vCPUs (AMD EPYC).", "r²SCAN DFPT permittivity and Born charges with their ground state (6 atoms, 144 k-points, further k-points of its own for the field's response): 60 s on 16 vCPUs (AMD EPYC).", "r²SCAN DFPT Raman tensors and χ⁽²⁾ with their ground state (6 atoms, 4×4×4 k-mesh, 9×9×9 k-mesh for the density and further k-points of its own for the field's response): 4.7 min on 16 vCPUs (AMD EPYC).", "Together these used 1.9 vCPU-hours."]}}